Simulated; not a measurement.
{"formula": "Mg4AgAu", "space_group": "C2/m", "property": "electric field gradients and quadrupole couplings", "method": {"name": "r²SCAN", "program": "dft", "known_error": "These runs use's own PAW data, which differ from the ground state's."}, "notes": ["The gradients are for atoms at rest. Vzz is the tensor's principal value of largest size. A coupling is the size of eQVzz/h, for the isotope's tabulated quadrupole moment Q (Stone, IAEA, INDC(NDS)-0833, 2021). A site's number counts its element's sites in the structure's order.", "Spin–orbit coupling is left out, which can move the gradients at and beside Au. In our tests it moved some heavy elements' by next to nothing, and Bi's in Bi₂Se₃ by over half."], "caution": "Some of these results are doubtful; see the notes after them.", "values": {"sites": {"Mg1": {"Vzz_1e21_V_per_m2": 0.22, "asymmetry": 0.96, "isotope": "25Mg", "quadrupole_coupling_size_MHz": 1.06, "highest_NQR_line_MHz": 0.281}, "Mg2": {"Vzz_1e21_V_per_m2": 0.41, "asymmetry": 0.22, "isotope": "25Mg", "quadrupole_coupling_size_MHz": 1.97, "highest_NQR_line_MHz": 0.586}, "Ag": {"Vzz_1e21_V_per_m2": -2.01, "asymmetry": 0.35}, "Au": {"Vzz_1e21_V_per_m2": -5.84, "asymmetry": 0.9, "Vzz_axis": "at 60° to its shortest bond (to Mg)", "isotope": "197Au", "quadrupole_coupling_size_MHz": 77.2, "highest_NQR_line_MHz": 43.5}}}, "structure": {"cell": {"a": 10.298, "b": 3.474, "c": 6.728, "beta": 109}, "sites": [["Mg", "4i", 0.3456, 0, 0.1776], ["Mg", "4i", 0.3485, 0, 0.6693], ["Ag", "2a", 0, 0, 0], ["Au", "2c", 0, 0, 0.5]], "relaxed_in": "r²SCAN", "starting_structure": "a calculated one from the Alexandria database"}, "ground_state": {"method": "r²SCAN", "program": "dft", "energy_above_hull_meV_per_atom": 62, "magnetic_order": "none"}, "notes_on_the_results": {"notes": ["By Löwdin's projections in the DFT code, Au's d orbitals hold 9.83 electrons, and dxy + dx²−y² − (dxz + dyz)/2 − dz² is +0.01, with z along the axis of Vzz. These counts move charge from anions to cations, so they compare only between sites with like neighbours, and to about 0.03 electron. A positive imbalance makes Vzz more positive, but uneven p orbitals, which aren't counted, often outweigh it.", "The gradient at Au is less sure than the known error says. Those of linear gold(I) were 11 to 38% too small, and those of square-planar gold(III) up to 1.9 mm/s off, most of all where the measured one is near zero.", "At Mg1, Mg2 and Ag, a coarser mesh of k-points may change the gradient by up to a quarter, or by 0.04 × 10²¹ V/m² where it is small.", "Where the asymmetry is near 1, Vzz's sign and axis say little."]}, "run_times": {"this_property": ["r²SCAN single point with electric field gradients (6 atoms, 3,888 k-points): 60 s on 16 vCPUs (Intel Xeon).", "r²SCAN single point with electric field gradients on a coarser k-mesh as a check (6 atoms, 1,600 k-points): 68 s on 4 vCPUs (Intel Xeon).", "r²SCAN single point (6 atoms, 784 k-points): 34 s on 4 vCPUs (AMD EPYC).", "Together these used 23 vCPU-minutes."]}}